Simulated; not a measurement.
{"formula": "AgMnCl3", "space_group": "R-3", "property": "magnetic ground state among collinear orders", "method": {"name": "r²SCAN+U (U = 1.7 eV on Mn)", "program": "dft", "known_error": "On oxides and halides with a U in our tests, it told rightly whether a magnet has a net moment or is an antiferromagnet in 158 of 184, missed measured ordered moments by 0.3 μB on average, and gave an order to 10 of 11 that really have none. Its competing phases and elements may have used any of our builds. Put on one zero, their energies agreed within 0.13 meV per atom in nine of ten, but about one magnetic run in fifty ended in another state."}, "notes": ["The moments are spins alone, and a site's is that within a sphere whose radius is about 0.4 of its atom's shortest bond.", "In our tests on five chlorides and bromides, the gap in r²SCAN with a U was up to 1.5 eV too narrow."], "caution": "Some of these results are doubtful; see the notes after them.", "structure": {"cell": {"a": 6.594, "c": 18.2}, "sites": [["Ag", "6c", 0, 0, 0.1384], ["Mn", "6c", 0, 0, 0.3392], ["Cl", "18f", 0.0094, 0.3709, 0.9204]], "relaxed_in": "r²SCAN+U (U = 1.7 eV on Mn)", "starting_structure": "a calculated one, made by putting other elements into a structure from the Materials Project or the Crystallography Open Database and relaxing it with the learned potential PET-OMat"}, "values": {"magnetic_order": "antiferromagnetic", "kind_of_order_is_decided_in_this_method": true, "net_moment_μB_per_formula_unit": 0.0, "site_moments_μB": {"Mn": [4.5, -4.5], "Cl": [0.05, -0.05]}, "list_of_orders": [{"order": "the ground state's order (spins opposed in none of the Mn–Mn pairs at 3.81 Å and all at 5.85 Å)", "energy_meV_per_magnetic_atom": -1.2}, {"order": "spins opposed in 1/3 of the Mn–Mn pairs at 3.81 Å and all at 5.85 Å", "energy_meV_per_magnetic_atom": -0.1}, {"order": "parallel spins", "energy_meV_per_magnetic_atom": 0}, {"order": "spins opposed in 1/3 of the Mn–Mn pairs at 3.81 Å and none at 5.85 Å", "energy_meV_per_magnetic_atom": 0.2}, {"order": "spins opposed in all of the Mn–Mn pairs at 3.81 Å and all at 5.85 Å", "energy_meV_per_magnetic_atom": 3.3}]}, "ground_state": {"method": "r²SCAN+U", "program": "dft", "energy_above_hull_meV_per_atom": 7}, "notes_on_the_results": {"notes": ["By their coarse meshes of k-points, the list's energies can be several meV off.", "Spins are parallel out to 3.81 Å, and opposed in all of the Mn–Mn pairs at 5.85 Å and in none at 6.59 Å. The spins form alternating (001) layers, 6.1 Å apart.", "This is the lowest state found from eight collinear starts. The list's distances and energies, per Mn, are from rougher runs with fewer k-points, on the structure relaxed from parallel spins. With the full k-points, and relaxed only where that promised a gain, this state lies 1.2 meV per Mn below parallel spins. Relaxing this order promised next to no gain, so its structure is the one to which the parallel start relaxed. The list leaves out further states, from +1.7 up."]}}